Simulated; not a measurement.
{"formula": "MgZn7O8", "space_group": "Cm", "property": "band gap", "method": {"name": "HSE06, without phonons or spin–orbit coupling, but for the values that name the coupling", "program": "dft", "known_error": "In our tests on 31 oxides and halides of Zn, Cd, Ga, In, Ge, Sn or Sb, HSE06's gap was nearly always narrower than the measured one, by 0.55 eV on average."}, "notes": ["Whether the gap is direct is left open, since the calculated cell is nearly 4 copies of a smaller one, whose bands it folds together."], "structure": {"cell": {"a": 10.398, "b": 6.478, "c": 7.649, "beta": 132.82}, "sites": [["Mg", "2a", 0, 0, 0], ["Zn", "2a", 0.0854, 0, 0.6678], ["Zn", "2a", 0.5023, 0, 0.0019], ["Zn", "2a", 0.5832, 0, 0.6656], ["Zn", "4b", 0.2499, 0.2514, 0.4994], ["Zn", "4b", 0.3349, 0.2482, 0.167], ["O", "2a", 0.1894, 0, 0.9999], ["O", "2a", 0.2754, 0, 0.6672], ["O", "2a", 0.6926, 0, 0.0006], ["O", "2a", 0.775, 0, 0.6682], ["O", "4b", 0.0245, 0.2493, 0.166], ["O", "4b", 0.441, 0.2505, 0.5001]], "relaxed_in": "r²SCAN", "starting_structure": "an ordered model of a disordered alloy, made by putting other elements into a structure from the Materials Project or the Crystallography Open Database and relaxing it with the learned potential PET-OMat"}, "values": {"band_gap_eV": 2.82, "gap_type": null, "least_direct_gap_eV": null, "band_gap_with_spin_orbit_eV": 2.81}, "ground_state": {"method": "r²SCAN", "program": "dft", "energy_above_hull_meV_per_atom": 12, "band_gap_eV": 1.54, "magnetic_order": "none"}, "notes_on_the_results": {"notes": ["The gap with spin–orbit coupling is HSE06's, less the 0.01 eV that the coupling takes from the gap in r²SCAN on this structure."]}, "run_times": {"this_property": ["HSE06 single point with band energies (16 atoms, 45 k-points, bands at 4 k-points): 25 s on 16 vCPUs (AMD EPYC).", "r²SCAN+SOC single point with band energies (16 atoms, 45 k-points, with a search for the band edges over many further k-points): 43 s on 16 vCPUs (AMD EPYC).", "Together these used 18 vCPU-minutes.", "Of these, the runs added for a study of the band edges with spin–orbit coupling (methods run: r²SCAN+SOC) used 11 vCPU-minutes.", "A calculation may also rest on runs that weren't added for it."]}}